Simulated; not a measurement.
{"material": "amorphous SiO₂/largely crystalline HfO₂ with an oxide layer of La", "family": "dipole layers between amorphous silica and largely crystalline hafnia", "design": {"dopant": "La", "codopant": null, "share": 50}, "added_cations_1e14_per_cm2": {"La": 7.26}, "method": "Learned potentials made this structure. NEP89 quenched the two films, and PET-MAD relaxed them, and then, with every mass set to 25 u, melted the middle of the stack at 5000 K, held it at 3200 K for 4.5 ps, cooled it to 1400 K in 9 ps and then to 100 K, and relaxed it. r²SCAN at 500 eV (PAW, Γ point, dipole correction) then relaxed it for up to 12 steps, towards 0.12 eV/Å. Atoms tagged 0 stayed where the potentials put them, and those tagged 2 moved as one body. The undoped stacks' and crystalline oxides' values were calculated beforehand in the DFT code, with the same PAW files. A threshold shift is the vacuum step of a blank, which is the same stack with a layer of HfO₂, less this stack's.", "check_against_measurements": "This method missed its check: for six elements, differences between mean shifts were 0.32 V off, where 0.25 was allowed and predicting no change gives 0.44. That supports a large change's direction, and not its size. The other quantities are unchecked.", "limits": "There is no silicon channel, gate metal or fixed charge, and the layer was put at the interface by hand. The potentials have no explicit long-range electrostatics. PET-MAD's energies favour large dipoles more than r²SCAN's do, so it probably exaggerates differences between layers. The slab's free faces can set its gap. The melt's height is fixed by an assumed volume for each oxide, which the added thickness mostly repeats.", "note": "This is one small glass. Its step scatters from glass to glass by 0.6 to 1.2 V, depending on the layer, so only the mean of many is a prediction. A state's shares are as the DFT code divides it among the atoms, and another division would give other shares.", "zero_of_the_shifts": "The blank only adds HfO₂ to HfO₂, which should shift nothing, yet its vacuum step lies 0.26 ± 0.05 V from that of the stack with no layer, for an unknown cause. So the zero of these shifts is unsure by about that much, and those from the blank were mostly more negative than the measured ones.", "threshold_shift_of_all_cells_V": {"mean": -0.573, "standard_error": 0.06, "cells": 127, "mean_from_the_stack_with_no_layer": -0.309}, "r2SCAN": {"vacuum_step_hafnia_less_silica_eV": -1.037, "slab_gap_eV": 3.834, "highest_filled_state_shares": {"O": 0.92, "Si": 0.01, "Hf": 0.01, "La": 0.06}, "lowest_empty_state_shares": {"O": 0.42, "Si": 0.0, "Hf": 0.56, "La": 0.02}, "threshold_shift_V": -0.658, "largest_force_left_eV_per_angstrom": 0.092, "dopants": {"La": {"effective_coordination_number": 5.01, "oxygen_bond_angstrom": 2.435, "share_of_its_oxygens_on_Si": 0.45, "share_of_its_oxygens_on_Hf": 0.7}}, "Si_O_Si_bridges": 40, "oxygens_on_one_Si": 16, "O_O_bonds": 0}, "structure_from_the_learned_potentials": {"cell_angstrom": [10.5, 10.5, 30.0], "elements": "O O O O O Si Si O O O O O O O Si O O Si O O O Si Si Si Si O O Si O O O Si O Si O O O O O O O Si O O O Si O Si O O Si Si O O Si O Si O O Si Si O O O Si O Si O O Si O Si O O O O Hf Hf O Hf Hf O O O O O O O O Hf O O Hf Hf O Hf O Hf Hf O O O Hf O Hf Hf O Hf O Hf O O O O Hf O Hf Hf O Hf O Hf O Hf O O O O O O O O O O O O O O O Hf Hf Hf O O O O O O La O O O La La O O La O O La La La La O", "tags": "00010000110000011110000101110100111110010010011010111110110100111001111021121221221111122221212221111121122211212212122211121112221211222121211211111111111111111111", "positions_angstrom": [[8.595, 2.858, 5.412], [7.49, 2.323, 7.722], [4.572, 2.184, 8.007], [4.778, 0.89, 12.704], [8.938, 7.068, 8.663], [7.246, 3.088, 6.313], [4.482, 1.883, 6.417], [7.182, 4.684, 6.596], [7.046, 1.384, 11.396], [3.319, 4.09, 9.852], [0.291, 10.341, 8.076], [3.583, 8.041, 5.96], [9.866, 8.601, 6.37], [5.073, 6.066, 6.524], [10.054, 2.414, 6.014], [8.835, 5.888, 10.749], [0.336, 4.632, 11.901], [3.941, 2.614, 9.434], [5.338, 2.735, 10.263], [5.875, 2.416, 5.733], [7.478, 7.368, 6.562], [3.532, 6.531, 6.564], [8.811, 2.454, 8.644], [5.725, 0.363, 11.54], [6.568, 6.095, 7.099], [8.11, 3.388, 9.828], [0.555, 9.265, 13.111], [0.139, 4.902, 17.027], [2.935, 6.519, 8.085], [2.936, 6.397, 10.572], [10.207, 0.818, 5.676], [3.209, 9.513, 6.548], [3.08, 7.796, 12.772], [4.902, 6.889, 16.942], [4.119, 7.672, 15.779], [0.85, 9.224, 16.489], [9.101, 1.16, 9.54], [2.65, 5.409, 5.75], [6.499, 6.269, 8.72], [4.981, 10.219, 10.204], [4.184, 0.282, 6.172], [2.167, 3.931, 6.291], [0.761, 5.539, 9.462], [8.343, 9.506, 8.189], [10.048, 2.59, 7.624], [7.794, 6.629, 9.705], [6.755, 3.93, 12.058], [9.527, 10.202, 9.086], [2.54, 9.17, 10.59], [0.786, 3.398, 5.588], [2.389, 7.714, 11.311], [10.159, 8.715, 11.946], [9.852, 9.436, 10.498], [3.019, 1.245, 9.722], [10.479, 5.745, 10.851], [2.064, 4.099, 7.926], [3.424, 10.134, 9.607], [10.366, 3.293, 16.966], [1.741, 9.798, 5.952], [5.553, 4.105, 16.024], [8.673, 8.107, 7.394], [3.147, 9.31, 8.15], [0.615, 7.349, 11.359], [6.455, 9.581, 12.301], [7.121, 8.124, 12.141], [3.262, 2.797, 5.887], [2.335, 5.307, 8.996], [7.005, 7.712, 10.592], [8.706, 8.197, 12.524], [6.853, 2.947, 10.808], [6.347, 7.122, 13.126], [0.245, 10.005, 6.486], [3.912, 2.771, 24.521], [7.8, 6.572, 19.846], [1.155, 2.559, 14.26], [1.471, 2.77, 24.582], [0.859, 9.438, 18.443], [2.62, 4.519, 24.156], [9.12, 8.019, 22.567], [0.721, 4.41, 13.872], [0.032, 6.269, 23.057], [9.161, 9.774, 24.518], [5.178, 6.313, 21.023], [7.591, 1.954, 20.45], [3.413, 0.22, 15.852], [4.963, 9.649, 20.863], [6.59, 6.99, 16.826], [9.16, 2.774, 24.52], [6.719, 2.771, 24.575], [2.619, 1.019, 24.155], [6.4, 1.022, 22.757], [2.602, 5.151, 13.584], [7.866, 4.521, 24.149], [8.517, 2.483, 17.4], [1.471, 9.768, 24.58], [0.034, 2.771, 23.052], [9.123, 1.028, 22.564], [7.559, 5.655, 18.109], [6.202, 0.356, 19.735], [8.662, 1.363, 15.753], [4.683, 5.247, 16.766], [4.48, 7.202, 18.48], [2.619, 8.018, 24.158], [2.393, 8.913, 19.584], [4.964, 0.804, 16.966], [5.282, 6.272, 23.047], [6.396, 4.522, 22.758], [7.867, 8.02, 24.15], [10.273, 6.422, 14.009], [9.405, 1.021, 20.407], [3.872, 1.022, 22.57], [0.766, 5.258, 18.463], [6.72, 6.272, 24.573], [3.913, 9.774, 24.527], [4.248, 4.63, 20.339], [3.871, 8.025, 22.57], [9.014, 8.012, 20.423], [7.869, 1.022, 24.147], [1.148, 1.02, 22.766], [0.035, 9.769, 23.051], [5.962, 9.663, 18.153], [7.293, 3.895, 20.609], [4.445, 1.181, 18.927], [5.282, 2.771, 23.048], [9.596, 8.428, 18.579], [6.03, 4.614, 19.208], [1.497, 0.792, 18.403], [1.146, 4.522, 22.77], [1.473, 6.269, 24.588], [3.915, 6.272, 24.524], [9.001, 3.937, 14.151], [6.72, 9.772, 24.575], [10.391, 6.365, 20.963], [0.012, 9.847, 20.825], [9.117, 4.527, 22.565], [3.869, 4.525, 22.568], [9.161, 6.27, 24.529], [2.627, 3.464, 20.081], [1.148, 8.015, 22.769], [3.908, 7.842, 20.288], [5.281, 9.772, 23.052], [1.055, 4.806, 20.293], [8.524, 4.002, 19.008], [6.398, 8.022, 22.758], [1.142, 5.283, 15.839], [7.119, 4.035, 16.646], [0.034, 2.72, 20.883], [9.391, 0.871, 18.402], [1.162, 1.227, 15.931], [5.371, 3.023, 21.007], [6.181, 10.395, 15.535], [6.869, 1.42, 17.898], [7.362, 2.448, 13.964], [1.53, 7.552, 14.822], [9.218, 5.764, 16.886], [5.872, 4.455, 14.469], [4.411, 5.348, 12.499], [4.949, 2.63, 16.132], [2.683, 6.043, 20.432], [8.156, 5.973, 14.484], [4.544, 9.496, 14.179], [2.699, 1.087, 20.326], [7.915, 9.745, 16.995], [7.905, 9.813, 20.322]]}, "structure_after_r2SCAN": {"cell_angstrom": [10.5, 10.5, 30.0], "elements": "O O O O O Si Si O O O O O O O Si O O Si O O O Si Si Si Si O O Si O O O Si O Si O O O O O O O Si O O O Si O Si O O Si Si O O Si O Si O O Si Si O O O Si O Si O O Si O Si O O O O Hf Hf O Hf Hf O O O O O O O O Hf O O Hf Hf O Hf O Hf Hf O O O Hf O Hf Hf O Hf O Hf O O O O Hf O Hf Hf O Hf O Hf O Hf O O O O O O O O O O O O O O O Hf Hf Hf O O O O O O La O O O La La O O La O O La La La La O", "tags": "00010000110000011110000101110100111110010010011010111110110100111001111021121221221111122221212221111121122211212212122211121112221211222121211211111111111111111111", "positions_angstrom": [[8.595, 2.858, 5.412], [7.49, 2.323, 7.722], [4.572, 2.184, 8.007], [4.748, 0.928, 12.572], [8.938, 7.068, 8.663], [7.246, 3.088, 6.313], [4.482, 1.883, 6.417], [7.182, 4.684, 6.596], [7.014, 1.296, 11.29], [3.279, 4.039, 9.874], [0.291, 10.341, 8.076], [3.583, 8.041, 5.96], [9.866, 8.601, 6.37], [5.073, 6.066, 6.524], [10.054, 2.414, 6.014], [8.756, 5.878, 10.737], [0.217, 4.378, 11.642], [3.944, 2.586, 9.442], [5.346, 2.779, 10.25], [5.875, 2.416, 5.733], [7.478, 7.368, 6.562], [3.532, 6.531, 6.564], [8.811, 2.454, 8.644], [5.692, 0.292, 11.455], [6.568, 6.095, 7.099], [8.116, 3.386, 9.822], [0.524, 9.177, 13.091], [-0.311, 4.466, 16.751], [2.935, 6.519, 8.085], [2.825, 6.317, 10.473], [10.207, 0.818, 5.676], [3.209, 9.513, 6.548], [2.944, 7.577, 12.681], [4.537, 6.705, 16.686], [3.79, 7.492, 15.503], [0.519, 8.689, 16.257], [9.108, 1.159, 9.538], [2.65, 5.409, 5.75], [6.499, 6.269, 8.72], [4.96, 10.129, 10.142], [4.184, 0.282, 6.172], [2.167, 3.931, 6.291], [0.709, 5.547, 9.37], [8.343, 9.506, 8.189], [10.048, 2.59, 7.624], [7.773, 6.674, 9.689], [6.796, 3.846, 12.084], [9.527, 10.202, 9.086], [2.512, 9.109, 10.586], [0.786, 3.398, 5.588], [2.268, 7.621, 11.226], [10.095, 8.668, 11.925], [9.862, 9.416, 10.482], [3.031, 1.209, 9.735], [10.399, 5.64, 10.759], [2.064, 4.099, 7.926], [3.392, 10.093, 9.601], [9.926, 2.858, 16.74], [1.741, 9.798, 5.952], [5.076, 3.811, 15.796], [8.673, 8.107, 7.394], [3.147, 9.31, 8.15], [0.531, 7.269, 11.323], [6.332, 9.534, 12.317], [7.056, 8.101, 12.089], [3.262, 2.797, 5.887], [2.335, 5.307, 8.996], [7.055, 7.857, 10.495], [8.627, 8.251, 12.517], [6.874, 2.913, 10.804], [6.274, 6.973, 12.903], [0.245, 10.005, 6.486], [3.398, 2.42, 24.233], [7.339, 6.148, 19.586], [1.013, 2.153, 13.979], [0.957, 2.419, 24.294], [0.401, 8.975, 18.176], [2.106, 4.169, 23.868], [8.606, 7.668, 22.279], [0.416, 3.972, 13.633], [-0.482, 5.918, 22.769], [8.647, 9.424, 24.23], [4.697, 5.944, 20.729], [7.114, 1.663, 20.22], [2.912, -0.026, 15.61], [4.496, 9.3, 20.606], [6.215, 6.821, 16.654], [8.646, 2.423, 24.232], [6.205, 2.421, 24.286], [2.105, 0.669, 23.867], [5.886, 0.671, 22.468], [2.266, 4.963, 13.433], [7.352, 4.17, 23.861], [8.054, 2.131, 17.212], [0.957, 9.417, 24.292], [-0.48, 2.42, 22.763], [8.609, 0.677, 22.276], [7.126, 5.321, 17.783], [5.674, 0.111, 19.533], [8.232, 0.96, 15.554], [4.325, 5.07, 16.471], [4.005, 6.956, 18.196], [2.106, 7.668, 23.869], [1.913, 8.58, 19.387], [4.426, 0.563, 16.792], [4.768, 5.921, 22.759], [5.882, 4.171, 22.47], [7.353, 7.67, 23.861], [9.976, 6.028, 13.7], [8.88, 0.647, 20.149], [3.358, 0.671, 22.282], [0.286, 4.898, 18.18], [6.206, 5.921, 24.285], [3.399, 9.423, 24.239], [3.76, 4.287, 19.991], [3.357, 7.675, 22.282], [8.487, 7.654, 20.144], [7.355, 0.671, 23.859], [0.634, 0.67, 22.478], [-0.479, 9.418, 22.763], [5.397, 9.416, 17.918], [6.794, 3.623, 20.313], [3.904, 0.884, 18.753], [4.768, 2.42, 22.76], [9.074, 8.056, 18.301], [5.555, 4.288, 18.865], [0.939, 0.343, 18.087], [0.632, 4.171, 22.482], [0.959, 5.918, 24.3], [3.402, 5.921, 24.236], [8.848, 3.419, 13.951], [6.207, 9.422, 24.287], [9.898, 6.034, 20.675], [-0.513, 9.468, 20.562], [8.603, 4.177, 22.277], [3.355, 4.175, 22.279], [8.647, 5.92, 24.241], [2.13, 3.129, 19.779], [0.634, 7.665, 22.48], [3.453, 7.524, 20.025], [4.768, 9.422, 22.764], [0.584, 4.483, 20.016], [8.054, 3.659, 18.73], [5.884, 7.672, 22.47], [0.737, 4.813, 15.59], [6.666, 3.678, 16.34], [-0.428, 2.319, 20.596], [8.849, 0.515, 18.164], [0.591, 0.752, 15.559], [4.89, 2.725, 20.712], [5.674, 10.283, 15.307], [6.347, 1.149, 17.698], [6.923, 1.977, 13.895], [1.293, 7.055, 14.643], [8.776, 5.322, 16.565], [5.365, 4.041, 14.218], [4.105, 5.098, 12.391], [4.351, 2.42, 16.068], [2.206, 5.706, 20.132], [7.872, 5.436, 14.01], [4.059, 9.444, 13.925], [2.065, 0.771, 20.047], [7.35, 9.398, 16.819], [7.375, 9.471, 20.019]]}, "run_times": ["melt and quench of 2 cells with the learned potential PET-MAD, 64 runs (164 atoms): 2,375 to 5,383 s each on 4 vCPUs (AMD EPYC, Intel Xeon).", "r²SCAN relaxation, 128 runs (164 atoms): 133 to 978 s each on 16 vCPUs (AMD EPYC, Intel Xeon).", "HSE06 single point, 4 runs (164 atoms): 462 to 799 s each on 16 vCPUs (AMD EPYC, Intel Xeon)."]}